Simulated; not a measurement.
{"material": "amorphous SiO₂/largely crystalline HfO₂ with an oxide layer of 50% Tb and 50% W", "family": "dipole layers between amorphous silica and largely crystalline hafnia", "design": {"dopant": "W", "codopant": "Tb", "share": 50}, "added_cations_1e14_per_cm2": {"Tb": 3.63, "W": 3.63}, "method": "Learned potentials made this structure. NEP89 quenched the two films, and PET-MAD relaxed them, and then, with every mass set to 25 u, melted the middle of the stack at 5000 K, held it at 3200 K for 4.5 ps, cooled it to 1400 K in 9 ps and then to 100 K, and relaxed it. r²SCAN in our DFT code at 500 eV (PAW, Γ point, dipole correction) then relaxed it for up to 12 steps, towards 0.12 eV/Å. Atoms tagged 0 stayed where the potentials put them, and those tagged 2 moved as one body. The undoped stacks' and crystalline oxides' values were calculated beforehand in our DFT code, with the same PAW files. A threshold shift is the vacuum step of a blank, which is the same stack with a layer of HfO₂, less this stack's. The learned potential is poor for open 4f shells, so it melted Y in place of Tb, and only the DFT relaxation tells the two apart. There Tb is trivalent, with its 4f electrons held in the core, so their levels are left out of the gap.", "check_against_measurements": "This method missed its check: for six elements, differences between mean shifts were 0.32 V off, where 0.25 was allowed and predicting no change gives 0.44. That supports a large change's direction, and not its size. The other quantities are unchecked. No measured shift was compared for Tb. No measured shift was compared for W.", "limits": "There is no silicon channel, gate metal or fixed charge, and the layer was put at the interface by hand. The potentials have no explicit long-range electrostatics. PET-MAD's energies favour large dipoles more than r²SCAN's do, so it probably exaggerates differences between layers. The slab's free faces can set its gap. The melt's height is fixed by an assumed volume for each oxide, which the added thickness mostly repeats.", "note": "This is one small glass. Its step scatters from glass to glass by 0.6 to 1.2 V, depending on the layer, so only the mean of many is a prediction. A state's shares are as our DFT code divides it among the atoms, and another division would give other shares.", "caution": "Some of these results are doubtful; see the notes after them.", "zero_of_the_shifts": "The blank only adds HfO₂ to HfO₂, which should shift nothing, yet its vacuum step lies 0.26 ± 0.05 V from that of the stack with no layer, for an unknown cause. So the zero of these shifts is unsure by about that much, and those from the blank were mostly more negative than the measured ones. This layer's mean shift is negative from the blank and positive from the stack with no layer, so the calculation doesn't show which way it moves a threshold.", "threshold_shift_of_all_cells_V": {"mean": -0.208, "standard_error": 0.063, "cells": 125, "mean_from_the_stack_with_no_layer": 0.048}, "r2SCAN": {"vacuum_step_hafnia_less_silica_eV": -2.238, "slab_gap_eV": 2.343, "highest_filled_state_shares": {"Si": 0.03, "O": 0.95, "Hf": 0.0, "W": 0.01, "Tb": 0.01}, "lowest_empty_state_shares": {"Si": 0.02, "O": 0.39, "Hf": 0.03, "W": 0.56, "Tb": 0.0}, "threshold_shift_V": 0.096, "largest_force_left_eV_per_angstrom": 0.118, "dopants": {"Tb": {"effective_coordination_number": 4.98, "oxygen_bond_angstrom": 2.275, "share_of_its_oxygens_on_Si": 0.41, "share_of_its_oxygens_on_Hf": 0.55}, "W": {"effective_coordination_number": 4.77, "oxygen_bond_angstrom": 1.854, "share_of_its_oxygens_on_Si": 0.38, "share_of_its_oxygens_on_Hf": 0.43}}, "Si_O_Si_bridges": 36, "oxygens_on_one_Si": 24, "O_O_bonds": 0}, "structure_from_the_learned_potentials": {"cell_angstrom": [10.5, 10.5, 30.0], "elements": "Si Si O O O Si O Si Si O O Si O O Si O O O O O O Si O O Si Si Si Si O O O Si O O O O Si O Si O O O O O Si O O O Si O O Si O Si O O Si O O O Si O Si O O O O O Si O Si O Hf O Hf O O O O O O O O O Hf Hf Hf Hf O O O O O O O Hf Hf Hf O O O O O Hf Hf O O O O Hf O Hf O O O Hf O Hf Hf O Hf O O Hf O O O O Hf Hf Hf O Hf O O O O O Hf O Hf O O O O W O O O O W Tb O O O O O Tb Tb W W O O O O Tb O O O O", "tags": "11010011101110000100101101000010011000100000001101111100010111110011101111111111112121212122211211222122222122221212212212121221212111212111122211111111111111111111111111", "positions_angstrom": [[10.013, 3.401, 15.782], [5.729, 7.509, 9.557], [6.332, 1.3, 5.221], [3.82, 6.733, 15.437], [5.314, 8.679, 8.428], [4.929, 1.329, 6.075], [4.349, 1.852, 11.896], [7.607, 3.405, 10.465], [9.471, 8.96, 19.973], [9.841, 3.925, 6.948], [10.186, 3.861, 14.213], [5.906, 1.455, 11.802], [2.199, 4.964, 9.901], [1.359, 10.039, 5.467], [8.41, 9.022, 7.415], [3.289, 8.158, 5.648], [5.456, 6.79, 6.444], [6.667, 8.119, 10.743], [3.045, 9.826, 7.66], [9.927, 9.384, 6.986], [4.437, 6.604, 10.039], [8.284, 3.799, 7.41], [2.349, 2.136, 10.486], [5.734, 10.374, 12.262], [10.483, 0.13, 6.113], [5.947, 9.677, 13.687], [7.74, 1.018, 5.995], [6.879, 6.454, 7.139], [4.402, 2.863, 6.155], [0.426, 1.409, 6.983], [5.949, 7.879, 21.084], [3.821, 6.833, 6.427], [3.861, 0.31, 5.384], [2.755, 4.378, 13.792], [4.989, 9.582, 17.443], [8.003, 7.577, 6.81], [0.567, 2.962, 7.374], [3.082, 6.84, 7.905], [1.482, 3.486, 10.279], [7.867, 2.301, 6.982], [8.279, 9.181, 9.007], [9.19, 0.723, 5.242], [6.716, 6.516, 8.758], [3.444, 5.372, 5.8], [4.472, 10.071, 8.434], [1.948, 3.514, 6.8], [7.961, 10.379, 11.21], [4.107, 0.125, 9.909], [2.856, 9.693, 6.03], [10.022, 4.508, 16.97], [10.488, 0.364, 11.513], [3.383, 5.745, 9.1], [5.207, 8.231, 13.552], [4.822, 0.36, 16.428], [8.104, 3.951, 9.001], [0.556, 2.949, 8.992], [3.469, 4.04, 6.75], [9.286, 0.906, 13.834], [7.447, 10.14, 6.777], [6.176, 7.456, 15.869], [5.205, 7.029, 14.59], [0.875, 3.923, 11.766], [8.957, 9.958, 14.662], [7.527, 9.456, 14.021], [3.98, 4.497, 8.255], [5.157, 0.792, 7.608], [1.225, 6.544, 12.501], [6.514, 2.148, 10.404], [3.232, 0.897, 11.102], [7.414, 4.981, 6.714], [8.149, 8.82, 10.572], [9.442, 8.252, 11.275], [7.459, 6.46, 20.513], [5.754, 5.378, 20.498], [7.614, 1.51, 20.48], [8.817, 7.321, 16.902], [9.446, 2.593, 20.964], [1.564, 0.509, 18.402], [5.202, 10.442, 14.921], [0.184, 8.534, 18.971], [7.736, 5.248, 15.586], [9.243, 5.344, 20.71], [2.382, 9.589, 24.771], [8.097, 2.655, 18.762], [2.379, 2.905, 23.245], [2.147, 9.122, 19.167], [5.879, 8.153, 23.251], [6.077, 9.165, 19.31], [4.13, 6.75, 22.765], [6.19, 7.249, 18.353], [9.381, 9.585, 24.775], [7.629, 9.272, 22.958], [2.379, 1.528, 24.717], [3.043, 3.616, 16.868], [2.353, 2.58, 21.203], [4.132, 0.239, 24.342], [4.303, 7.233, 17.421], [4.224, 4.434, 15.297], [2.38, 6.779, 24.72], [0.63, 9.272, 22.955], [0.633, 6.751, 22.764], [5.907, 2.622, 20.842], [0.63, 4.022, 22.952], [5.88, 2.905, 23.245], [7.631, 0.238, 24.343], [2.377, 4.337, 24.772], [7.628, 6.752, 22.764], [2.133, 7.926, 20.913], [4.129, 1.501, 22.761], [7.63, 5.488, 24.344], [0.632, 1.5, 22.759], [9.38, 2.904, 23.245], [0.491, 5.709, 18.881], [5.881, 4.333, 24.774], [2.342, 7.949, 17.483], [4.129, 5.489, 24.346], [7.631, 1.5, 22.76], [7.77, 1.349, 17.156], [0.631, 5.488, 24.343], [9.38, 6.775, 24.718], [0.782, 1.495, 20.557], [4.13, 4.023, 22.957], [2.46, 5.417, 21.047], [9.38, 8.154, 23.249], [4.077, 8.343, 19.376], [4.133, 9.275, 22.954], [9.38, 1.524, 24.714], [10.215, 9.043, 14.29], [2.381, 8.155, 23.248], [4.042, 1.364, 20.72], [0.631, 0.239, 24.341], [0.788, 2.816, 18.928], [4.035, 6.619, 20.642], [3.63, 2.261, 18.911], [5.879, 9.583, 24.779], [5.616, 0.097, 20.638], [9.381, 4.335, 24.772], [5.522, 5.581, 13.989], [9.607, 4.15, 19.065], [5.833, 1.529, 16.947], [0.774, 6.338, 20.756], [5.881, 1.523, 24.712], [7.631, 4.023, 22.955], [5.877, 6.774, 24.72], [3.758, 5.826, 18.759], [2.156, 2.11, 17.523], [0.766, 2.366, 16.285], [2.454, 10.258, 11.919], [8.662, 10.352, 16.205], [3.284, 0.973, 16.514], [1.135, 5.016, 13.401], [5.072, 4.068, 18.785], [0.952, 5.902, 15.0], [9.024, 2.639, 11.053], [5.385, 3.099, 14.734], [8.013, 8.363, 19.534], [7.244, 4.439, 11.614], [7.106, 3.951, 13.762], [0.481, 6.741, 16.96], [9.006, 1.102, 12.019], [7.372, 6.309, 16.936], [9.652, 7.913, 21.204], [2.453, 0.088, 20.642], [5.424, 5.163, 16.92], [8.577, 2.656, 15.856], [0.764, 8.846, 12.351], [7.384, 0.249, 18.868], [9.587, 0.031, 20.403], [7.819, 5.355, 18.556], [7.116, 1.902, 12.831]]}, "structure_after_r2SCAN": {"cell_angstrom": [10.5, 10.5, 30.0], "elements": "Si Si O O O Si O Si Si O O Si O O Si O O O O O O Si O O Si Si Si Si O O O Si O O O O Si O Si O O O O O Si O O O Si O O Si O Si O O Si O O O Si O Si O O O O O Si O Si O Hf O Hf O O O O O O O O O Hf Hf Hf Hf O O O O O O O Hf Hf Hf O O O O O Hf Hf O O O O Hf O Hf O O O Hf O Hf Hf O Hf O O Hf O O O O Hf Hf Hf O Hf O O O O O Hf O Hf O O O O W O O O O W Tb O O O O O Tb Tb W W O O O O Tb O O O O", "tags": "11010011101110000100101101000010011000100000001101111100010111110011101111111111112121212122211211222122222122221212212212121221212111212111122211111111111111111111111111", "positions_angstrom": [[9.893, 3.534, 15.454], [5.73, 7.509, 9.555], [6.332, 1.3, 5.221], [3.694, 6.822, 15.09], [5.314, 8.679, 8.428], [4.929, 1.329, 6.075], [4.366, 1.888, 11.892], [7.583, 3.413, 10.416], [9.359, 9.177, 19.572], [9.841, 3.925, 6.948], [10.023, 4.026, 13.902], [5.92, 1.504, 11.729], [2.205, 4.982, 9.882], [1.359, 10.039, 5.467], [8.41, 9.022, 7.415], [3.289, 8.158, 5.648], [5.456, 6.79, 6.444], [6.677, 8.104, 10.745], [3.045, 9.826, 7.66], [9.927, 9.384, 6.986], [4.441, 6.607, 10.04], [8.284, 3.799, 7.41], [2.369, 2.194, 10.502], [5.772, 10.406, 12.049], [10.483, 0.13, 6.113], [5.924, 9.72, 13.478], [7.74, 1.018, 5.995], [6.879, 6.454, 7.139], [4.402, 2.863, 6.155], [0.426, 1.409, 6.983], [5.845, 8.046, 20.704], [3.821, 6.833, 6.427], [3.861, 0.31, 5.384], [2.704, 4.457, 13.458], [4.859, 9.756, 17.126], [8.003, 7.577, 6.81], [0.567, 2.962, 7.374], [3.082, 6.84, 7.905], [1.483, 3.511, 10.225], [7.867, 2.301, 6.982], [8.279, 9.181, 9.007], [9.19, 0.723, 5.242], [6.716, 6.516, 8.758], [3.444, 5.372, 5.8], [4.472, 10.071, 8.434], [1.948, 3.514, 6.8], [7.982, 10.393, 11.138], [4.08, 0.152, 9.894], [2.856, 9.693, 6.03], [9.86, 4.634, 16.632], [10.518, 0.396, 11.308], [3.396, 5.753, 9.092], [5.105, 8.332, 13.269], [4.698, 0.531, 16.112], [8.104, 3.951, 9.001], [0.556, 2.949, 8.992], [3.469, 4.04, 6.75], [9.387, 0.747, 13.693], [7.447, 10.14, 6.777], [6.004, 7.601, 15.583], [5.092, 7.112, 14.276], [0.746, 3.964, 11.624], [8.906, 9.887, 14.57], [7.484, 9.428, 13.875], [3.98, 4.497, 8.255], [5.157, 0.792, 7.608], [1.217, 6.64, 12.26], [6.489, 2.174, 10.326], [3.244, 0.942, 11.096], [7.414, 4.981, 6.714], [8.145, 8.81, 10.56], [9.424, 8.272, 11.314], [7.321, 6.63, 20.111], [5.633, 5.539, 20.146], [7.589, 1.708, 20.094], [8.615, 7.566, 16.665], [9.386, 2.804, 20.569], [1.407, 0.725, 18.084], [5.169, 10.564, 14.647], [0.074, 8.792, 18.558], [7.731, 5.492, 15.256], [9.148, 5.566, 20.315], [2.301, 9.785, 24.361], [8.063, 2.812, 18.362], [2.298, 3.1, 22.835], [2.046, 9.324, 18.778], [5.798, 8.349, 22.841], [5.953, 9.34, 18.961], [4.049, 6.946, 22.355], [6.059, 7.392, 18.053], [9.3, 9.781, 24.366], [7.548, 9.468, 22.548], [2.298, 1.724, 24.308], [2.959, 3.765, 16.489], [2.271, 2.769, 20.794], [4.051, 0.435, 23.933], [4.176, 7.402, 17.062], [4.173, 4.522, 14.926], [2.299, 6.975, 24.31], [0.549, 9.468, 22.545], [0.552, 6.947, 22.354], [5.836, 2.78, 20.418], [0.549, 4.218, 22.542], [5.799, 3.101, 22.835], [7.55, 0.434, 23.934], [2.297, 4.533, 24.362], [7.547, 6.948, 22.355], [2.02, 8.116, 20.504], [4.048, 1.697, 22.351], [7.549, 5.684, 23.934], [0.551, 1.696, 22.35], [9.299, 3.1, 22.835], [0.358, 5.98, 18.447], [5.8, 4.529, 24.364], [2.245, 8.178, 17.083], [4.049, 5.684, 23.936], [7.55, 1.696, 22.351], [7.627, 1.508, 16.82], [0.55, 5.684, 23.933], [9.3, 6.971, 24.308], [0.721, 1.695, 20.132], [4.049, 4.219, 22.547], [2.326, 5.606, 20.645], [9.299, 8.35, 22.839], [3.958, 8.491, 19.006], [4.052, 9.471, 22.544], [9.299, 1.72, 24.304], [10.145, 8.864, 14.391], [2.3, 8.351, 22.838], [3.962, 1.532, 20.327], [0.55, 0.435, 23.931], [0.742, 3.058, 18.528], [3.91, 6.772, 20.241], [3.526, 2.409, 18.518], [5.798, 9.778, 24.369], [5.453, 0.217, 20.294], [9.3, 4.531, 24.362], [5.481, 5.681, 13.694], [9.527, 4.367, 18.662], [5.683, 1.709, 16.663], [0.649, 6.546, 20.343], [5.8, 1.719, 24.302], [7.55, 4.219, 22.545], [5.796, 6.97, 24.31], [3.666, 5.965, 18.36], [2.058, 2.3, 17.153], [0.66, 2.524, 15.905], [2.462, 10.323, 11.946], [8.553, 10.442, 16.047], [3.146, 1.095, 16.156], [1.077, 5.113, 13.146], [5.02, 4.203, 18.414], [0.917, 5.946, 14.766], [8.995, 2.663, 11.002], [5.353, 3.185, 14.447], [7.899, 8.562, 19.179], [7.187, 4.498, 11.489], [7.16, 4.033, 13.596], [0.32, 7.091, 16.514], [9.047, 1.098, 11.904], [7.232, 6.474, 16.617], [9.599, 8.148, 20.802], [2.374, 0.268, 20.265], [5.393, 5.274, 16.549], [8.452, 2.775, 15.476], [0.767, 8.909, 12.339], [7.241, 0.446, 18.538], [9.452, 0.247, 20.018], [7.675, 5.482, 18.212], [7.159, 1.897, 12.748]]}, "notes_on_the_results": {"known_limit": "Where our DFT code holds a lanthanide's 4f shell in the core, it uses pslibrary's PAW files with an added f projector. That projector was set by agreement with VASP, so a repeat in VASP isn't wholly independent. "}, "run_times": ["melt and quench of 2 cells with the learned potential PET-MAD, 64 runs (170 atoms): 2,822 to 5,839 s each on 4 vCPUs (AMD EPYC, Intel Xeon).", "r²SCAN relaxation in our DFT code, 128 runs (170 atoms): 163 to 1,241 s each on 16 vCPUs (AMD EPYC, Intel Xeon).", "HSE06 single point in our DFT code, 3 runs (170 atoms): 606 to 1,069 s each on 16 vCPUs (AMD EPYC, Intel Xeon)."]}